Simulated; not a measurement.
{"formula": "SrMn6Ge6", "space_group": "Cmmm", "property": "magnetic moments under pressure", "method": {"name": "r²SCAN, from cells of slightly less and more volume with the shape and atoms relaxed, at 0 K", "program": "dft", "known_error": "In our tests of r²SCAN on three strongly magnetic metals, the net moment's fall with pressure was within 12% of the measured one in two of them, but three times too small in YFe₂, and in 29 crystals whose d ln m/d ln V was 1 or more, another meta-GGA found no magnetic order in half, and typically differed by a factor of two in the rest."}, "notes": ["r²SCAN can give V, Cr or Mn moments that are too large, or that the real metal lacks, and may then make it far too soft. In one test, on ten metals in which a third or more of the atoms were of those elements and had at least 1 μB, three bulk moduli were 24 to 43% below the measured ones, and the rest within 18%.", "The remaining notes are on the crystal's structure and ground state.", "r²SCAN can give a metal moments that are too large, or that the real one lacks, and can choose the wrong order.", "r²SCAN's large moments on Mn made several metals' volumes over 5% too large in our tests."], "caution": "The crystal's structure or ground state is in some doubt; see the notes after the results.", "values": {"log_moment_slope_with_log_volume": 1.06, "hydrostatic_bulk_modulus_GPa": 54.5}, "structure": {"cell": {"a": 5.556, "b": 9.629, "c": 8.237}, "sites": [["Sr", "2a", 0, 0, 0], ["Mn", "4l", 0, 0.5, 0.2659], ["Mn", "8m", 0.25, 0.25, 0.2521], ["Ge", "4i", 0, 0.3387, 0], ["Ge", "4j", 0, 0.3206, 0.5], ["Ge", "4k", 0, 0, 0.3507]], "relaxed_in": "r²SCAN", "starting_structure": "a guess, made by putting other elements into another crystal's structure, and relaxing or resizing it with learned potentials"}, "ground_state": {"method": "r²SCAN", "program": "dft", "energy_above_hull_meV_per_atom": 128, "magnetic_order": "antiferromagnetic"}, "notes_on_the_results": {"notes": ["With 2% less and more volume (steps of 0.02 in ln V), and the shape and atoms relaxed, in the same magnetic order, the pressure changes by +1.07 and −1.11 GPa, which is a bulk modulus of 54.5 GPa. Each 1% of volume changes a by 0.69%, b by 0.21% and c by 0.10%.", "The integral of the spin density's size, which is 1.85 μB per atom, changes by −2.27% when squeezed and by +1.95% when stretched, so d ln m/d ln V is 1.06.", "The remaining notes are on the crystal's structure and ground state.", "The crystal's relaxation began in space group P6/mmm with 13 atoms in the primitive cell, and didn't keep that symmetry.", "A non-collinear magnetic order, of which none was calculated, is likely to be lower."]}, "run_times": {"this_property": ["r²SCAN relaxation in a fixed cell, 8 runs (26 atoms, 225 k-points, spin-polarised): from 2.6 min (2 steps) to 6.2 min (5 steps) on 16 vCPUs (Intel Xeon), summing to 35 min."]}}